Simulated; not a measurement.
{"property": "hyperfine couplings of a paramagnetic defect, as ESR and ENDOR would see them", "host": "monoclinic ZrO₂", "formula": "ZrO2", "defect": "Nb on a site of Zr next to an interstitial O", "symbol": "Nb_Zr–O_i", "charge": 0, "spin_S": "1/2", "method": "Every coupling is calculated by DFT, and not measured, in the plane-wave PAW program VASP 6.6.1 (a patched build), with the tensors as in Szász, Hornos, Marsman and Gali (Phys. Rev. B 88, 075202). Each is under its method's name: the screened hybrid HSE06; DD-PBE0, an unscreened hybrid with a share of 1/ε∞ = 0.206 of exact exchange (with ε∞ from r²SCAN in our DFT code); the meta-GGA r²SCAN; or the GGA PBEsol. With less exact exchange a trapped carrier tends to spread further. The cell has 144 sites, on r²SCAN's lattice from our DFT code, with the Γ point alone, a cutoff of 400 eV and the PAW files Nb_sv, O and Zr_sv_GW. The starting structure and the spin came from an earlier search over sites, shapes and spins, in r²SCAN and HSE06 in our DFT code. HSE06 relaxed it at that spin, aiming at forces under 0.05 eV/Å. Each method was then made self-consistent at that one structure and spin, from HSE06's orbitals. The contact term includes VASP's perturbative term for the core's polarisation at Nb and O, which VASP finds with a GGA's potential in every method. It leaves out the frozen core's polarisation at Zr. The calculation is scalar-relativistic, with no spin–orbit coupling, and so has no g shift and no orbital term. It has no vibrations either. Nuclear spins, moments and abundances are from EasySpin's table, after Stone (IAEA INDC(NDS)-0658 and 0650).", "lab_check": "For nuclei other than transition-metal guests' own, the method passed its check against 73 measured couplings of 45 centres: HSE06's median error in a coupling's size was 7%, with 65 within 30%. DD-PBE0's was 7%, r²SCAN's 10% and PBEsol's 19%. HSE06's median error in 16 measured quadrupole couplings' sizes was 8%, and 58 of 71 centres had the point group of their source's model. Signs weren't checked, and many of the measured values were read from abstracts or from others' tables. Another 8 measured centres have no finished calculation.", "known_error": "In tests in HSE06 on a few centres, the largest coupling of the atom with the most spin changed by up to 7% in a cell twice as large (5 centres, in SiC, AlN, Si₃N₄ and HfO₂), by up to 3% with a higher cutoff and finer grids (9 centres), and by under 1% when relaxed further (10). In the first two of those tests, weaker couplings changed by up to 11% and 6%. All of those were at the Γ point. For five more centres in smaller cells of InGaZnO₄, In₂O₃ and ZnO, three of them at a mean-value point, the higher cutoff and finer grids changed none by over 4%. In narrower gaps the spin reaches further, and the errors are larger: for Se⁺ in Si, in PBEsol, 512 sites on a mesh changed the nearest Si's coupling by about 20%, and a weaker one by over a factor of two. Each PAW file was tested on a few small radicals or free ions, against all-electron X2C in PySCF in the same functional, with the coupling's operator by our own code. Each isotope below has VASP's error in a for the worst test with s-like spin, and for the worst with pure p or d spin, whose a comes from polarisation alone, where there was such a test. Those errors are percentages of the all-electron HSE06 value, and a positive one lies on the side away from zero. With p or d spin, much of r²SCAN's and PBEsol's difference from HSE06 in a is this error in the core's treatment, so b and the atoms' spins compare the functionals more fairly. The field gradients weren't tested in that way. Quadrupole couplings of B, Zn, Ga, Ge and In may be somewhat off. Searching 61 defects again, with three times the random moves, found a lower state at 7 of their 183 stable charges (4%).", "definitions": "Couplings are for H = S·A·I, with the state's whole spin S, and include the sign of the isotope's magnetic moment. The isotropic part a is the contact term. The axial part b is half of the dipolar principal value of largest size, so an axial tensor has a + 2b along its axis and a − b across it. At g = 2, 28.0 MHz splits a line by 1 mT. Vzz is the electric field gradient's principal value of largest size, and η is |Vxx − Vyy|/|Vzz|. In the methods other than HSE06, b and Vzz are from the principal values whose axes lie nearest to HSE06's. An atom's spin is the net spin, in electrons, of all the space that is nearer to it than to any other atom, so a vacancy's is shared among its neighbours. The parts by angular momentum are those within its PAW sphere, which misses much of a diffuse orbital and can take in some of a neighbour's. Places are in Å from the defect's middle. They and the axes are in the Cartesian frame of the primitive cell below. A small v is a vacancy.", "notes": ["In the search this charge was never the lowest, at any Fermi level in the gap, so it would be seen only out of equilibrium, as after light or irradiation.", "A small a of Zr is rough, and wasn't used in finding the point group. The couplings were calculated with VASP's fine grid doubled. "], "structure_in_HSE06": {"in_words": "One O lies between the sites, with 4 O at 2.03 to 2.60 Å and 3 Zr at 2.12 to 2.36 Å. One Nb lies on a 7-fold site of Zr, with 7 O at 1.92 to 2.39 Å. Those two atoms are 3.72 Å apart.", "atoms_as_element_x_y_z_spin": ["O -0.22 -0.09 -1.84 0.59", "Nb 0.22 0.09 1.84 0.00", "O -0.98 -1.14 2.68 0.00", "O -0.65 -0.78 0.32 0.01", "O -1.29 1.28 1.46 0.00", "O 0.12 -1.65 -3.09 0.40", "O 1.75 -0.82 0.85 0.00", "O 0.91 1.61 3.11 0.00", "Zr 1.06 0.24 -3.49 -0.02", "O 1.35 -0.85 3.40 0.00", "Zr 0.63 -1.90 -0.95 -0.01", "Zr -2.05 0.56 -0.49 0.00", "O 1.34 1.73 0.52 0.00", "O -1.06 2.22 -1.14 0.03", "O -0.57 1.44 -3.92 0.00", "O 2.31 -0.88 -1.83 0.00", "O 1.84 1.72 -2.11 0.00", "O -2.90 -0.88 -1.85 0.00"]}, "spin_on_all_atoms_by_element": {"HSE06": {"Nb": 0.0, "O": 1.05, "Zr": -0.05}, "DD-PBE0": {"Nb": 0.0, "O": 1.04, "Zr": -0.04}, "r²SCAN": {"Nb": 0.0, "O": 1.04, "Zr": -0.04}, "PBEsol": {"Nb": 0.0, "O": 1.03, "Zr": -0.03}}, "isotopes": {"¹⁷O": {"I": "5/2", "γ/2π_MHz/T": -5.774, "Q_barn": -0.0256, "natural_abundance_percent": 0.038, "tests_on_radicals": {"with s-like spin": {"all_electron_a_in_HSE06_MHz": -275, "VASP's_error_percent": {"HSE06": 3, "r²SCAN": 15, "PBEsol": 6}}, "with pure p spin": {"all_electron_a_in_HSE06_MHz": -58.8, "VASP's_error_percent": {"HSE06": 5, "r²SCAN": 69, "PBEsol": 19}}, "VASP's_error_in_b_in_HSE06_percent": 2}}, "⁹³Nb": {"I": "9/2", "γ/2π_MHz/T": 10.452, "Q_barn": -0.32, "natural_abundance_percent": 100.0, "tests_on_radicals": {"with pure d spin": {"all_electron_a_in_HSE06_MHz": -672, "VASP's_error_percent": {"HSE06": -18, "r²SCAN": -32, "PBEsol": -20}}}}, "⁹¹Zr": {"I": "5/2", "γ/2π_MHz/T": -3.975, "Q_barn": -0.176, "natural_abundance_percent": 11.22, "tests_on_radicals": {"with pure d spin": {"all_electron_a_in_HSE06_MHz": 241, "VASP's_error_percent": {"HSE06": 16, "r²SCAN": 58}}, "with s-like spin": {"all_electron_a_in_HSE06_MHz": -255, "VASP's_error_percent": {"HSE06": -12, "r²SCAN": -9, "PBEsol": -10}}, "VASP's_error_in_b_in_HSE06_percent": 0}}}, "about_the_shells": "No symmetry was imposed on the runs. The approximate point group has those of the crystal's operations that keep the nearby atoms within 0.07 Å (0.2 Å in a flexible network, if its bonds match), and the main spins and their couplings within 15%, in HSE06 or on a mesh if one was run. Spins and tensors are averaged over it, since the supercell and its k-point often have less symmetry than the defect. Where they split like nuclei by more than that, the group found is too low. A shell is the nuclei of one element that lie about as far from the defect's middle and whose principal values match within about 5% of the largest, by symmetry or by chance. Its values are their mean, and its place, neighbours and axis are those of one of them. Only the defect's own atoms, those with the most spin and the most strongly coupled are given, and none that lies nearly as close to the defect's image in the next cell. The values are for one frozen structure, whose spin can be gathered on fewer atoms than ESR finds. A real centre that hops or tunnels between like distortions shows their average, and one on another of the host's sites may differ.", "approximate_point_group": "C1", "shells": [{"nucleus": "¹⁷O", "count": 1, "role": "the defect's own and the one with the most spin in HSE06", "place_Å": "-0.22 -0.09 -1.84", "neighbours": "2 O at 2.03 to 2.31 Å and 3 Zr at 2.12 to 2.36 Å", "spin_on_each_atom": {"HSE06": 0.586, "DD-PBE0": 0.577, "r²SCAN": 0.562, "PBEsol": 0.522}, "spin_in_its_sphere_in_HSE06": {"s": 0.011, "p": 0.505}, "isotropic_a_MHz": {"HSE06": -59.1, "DD-PBE0": -54.3, "r²SCAN": -88.7, "PBEsol": -38.5}, "core's_part_of_a_in_HSE06_MHz": 83.2, "axial_b_MHz": {"HSE06": -94.9, "DD-PBE0": -93.4, "r²SCAN": -91.3, "PBEsol": -82.3}, "principal_values_in_HSE06_MHz": [-249, 36.0, 35.5], "axis_of_b_in_HSE06": "0.13 0.76 0.64", "quadrupole_coupling_eQVzz/h_MHz": {"HSE06": -8.34, "DD-PBE0": -8.14, "r²SCAN": -7.78, "PBEsol": -6.78}, "η_in_HSE06": 0.25}, {"nucleus": "⁹³Nb", "count": 1, "role": "the defect's own", "place_Å": "0.22 0.09 1.84", "from_the_nearest_atom_with_the_most_spin_Å": 3.72, "neighbours": "7 O at 1.92 to 2.39 Å", "spin_on_each_atom": {"HSE06": -0.001, "DD-PBE0": -0.001, "r²SCAN": -0.001, "PBEsol": 0.0}, "spin_in_its_sphere_in_HSE06": {"d": -0.001}, "isotropic_a_MHz": {"HSE06": -0.04, "DD-PBE0": -0.01, "r²SCAN": 0.09, "PBEsol": 0.12}, "core's_part_of_a_in_HSE06_MHz": 0.04, "axial_b_MHz": {"HSE06": 0.33, "DD-PBE0": 0.34, "r²SCAN": 0.35, "PBEsol": 0.41}, "principal_values_in_HSE06_MHz": [-0.66, 0.62, -0.09], "quadrupole_coupling_eQVzz/h_MHz": {"HSE06": -83.1, "DD-PBE0": -82.6, "r²SCAN": -80.5, "PBEsol": -78.4}, "η_in_HSE06": 0.56}, {"nucleus": "¹⁷O", "count": 1, "place_Å": "0.12 -1.65 -3.09", "from_the_nearest_atom_with_the_most_spin_Å": 2.03, "neighbours": "1 O at 2.03 Å and 3 Zr at 2.10 to 2.21 Å", "spin_on_each_atom": {"HSE06": 0.4, "DD-PBE0": 0.401, "r²SCAN": 0.397, "PBEsol": 0.393}, "spin_in_its_sphere_in_HSE06": {"s": 0.009, "p": 0.35}, "isotropic_a_MHz": {"HSE06": -52.1, "DD-PBE0": -48.0, "r²SCAN": -70.3, "PBEsol": -33.6}, "core's_part_of_a_in_HSE06_MHz": 58.8, "axial_b_MHz": {"HSE06": -67.3, "DD-PBE0": -67.1, "r²SCAN": -66.3, "PBEsol": -63.0}, "principal_values_in_HSE06_MHz": [-187, 15.6, 14.8], "axis_of_b_in_HSE06": "-0.33 0.77 0.55", "quadrupole_coupling_eQVzz/h_MHz": {"HSE06": -4.31, "DD-PBE0": -4.33, "r²SCAN": -4.23, "PBEsol": -4.06}, "η_in_HSE06": 0.32}, {"nucleus": "⁹¹Zr", "count": 1, "place_Å": "1.06 0.24 -3.49", "from_the_nearest_atom_with_the_most_spin_Å": 2.12, "neighbours": "8 O at 2.07 to 2.36 Å", "spin_on_each_atom": {"HSE06": -0.018, "DD-PBE0": -0.017, "r²SCAN": -0.016, "PBEsol": -0.013}, "spin_in_its_sphere_in_HSE06": {"s": -0.003, "p": -0.001, "d": -0.014}, "isotropic_a_MHz": {"HSE06": 17.2, "DD-PBE0": 15.1, "r²SCAN": 14.3, "PBEsol": 12.2}, "axial_b_MHz": {"HSE06": 0.39, "DD-PBE0": 0.37, "r²SCAN": 0.38, "PBEsol": 0.32}, "principal_values_in_HSE06_MHz": [17.9, 17.0, 16.5], "axis_of_b_in_HSE06": "0.84 0.36 -0.40", "quadrupole_coupling_eQVzz/h_MHz": {"HSE06": 26.2, "DD-PBE0": 26.3, "r²SCAN": 25.7, "PBEsol": 26.0}, "η_in_HSE06": 0.1}, {"nucleus": "¹⁷O", "count": 1, "place_Å": "-1.06 2.22 -1.14", "from_the_nearest_atom_with_the_most_spin_Å": 2.56, "neighbours": "3 Zr at 2.04 to 2.18 Å", "spin_on_each_atom": {"HSE06": 0.028, "DD-PBE0": 0.029, "r²SCAN": 0.034, "PBEsol": 0.04}, "spin_in_its_sphere_in_HSE06": {"s": 0.001, "p": 0.025}, "isotropic_a_MHz": {"HSE06": -7.24, "DD-PBE0": -6.97, "r²SCAN": -9.05, "PBEsol": -5.78}, "core's_part_of_a_in_HSE06_MHz": 4.11, "axial_b_MHz": {"HSE06": -5.16, "DD-PBE0": -5.3, "r²SCAN": -5.98, "PBEsol": -6.44}, "principal_values_in_HSE06_MHz": [-17.6, -2.11, -2.05], "axis_of_b_in_HSE06": "-0.53 0.81 0.24", "quadrupole_coupling_eQVzz/h_MHz": {"HSE06": -0.88, "DD-PBE0": -0.85, "r²SCAN": -0.76, "PBEsol": -0.68}, "η_in_HSE06": 0.89}, {"nucleus": "⁹¹Zr", "count": 1, "place_Å": "0.63 -1.90 -0.96", "from_the_nearest_atom_with_the_most_spin_Å": 2.19, "neighbours": "8 O at 2.05 to 2.38 Å", "spin_on_each_atom": {"HSE06": -0.015, "DD-PBE0": -0.014, "r²SCAN": -0.014, "PBEsol": -0.011}, "spin_in_its_sphere_in_HSE06": {"s": -0.003, "p": -0.001, "d": -0.011}, "isotropic_a_MHz": {"HSE06": 12.3, "DD-PBE0": 11.6, "r²SCAN": 11.0, "PBEsol": 10.6}, "axial_b_MHz": {"HSE06": 0.5, "DD-PBE0": 0.46, "r²SCAN": 0.48, "PBEsol": 0.34}, "principal_values_in_HSE06_MHz": [13.3, 12.3, 11.3], "quadrupole_coupling_eQVzz/h_MHz": {"HSE06": 21.8, "DD-PBE0": 21.7, "r²SCAN": 21.0, "PBEsol": 21.2}, "η_in_HSE06": 0.62}, {"nucleus": "¹⁷O", "count": 1, "place_Å": "-0.67 -4.02 -3.80", "from_the_nearest_atom_with_the_most_spin_Å": 4.41, "neighbours": "3 Zr at 2.06 to 2.12 Å", "spin_on_each_atom": {"HSE06": 0.017, "DD-PBE0": 0.018, "r²SCAN": 0.022, "PBEsol": 0.027}, "spin_in_its_sphere_in_HSE06": {"s": 0.001, "p": 0.014}, "isotropic_a_MHz": {"HSE06": -5.39, "DD-PBE0": -5.38, "r²SCAN": -6.94, "PBEsol": -5.3}, "core's_part_of_a_in_HSE06_MHz": 2.38, "axial_b_MHz": {"HSE06": -3.04, "DD-PBE0": -3.2, "r²SCAN": -3.78, "PBEsol": -4.37}, "principal_values_in_HSE06_MHz": [-11.5, -2.42, -2.28], "axis_of_b_in_HSE06": "0.46 0.88 0.06", "quadrupole_coupling_eQVzz/h_MHz": {"HSE06": -0.84, "DD-PBE0": -0.8, "r²SCAN": -0.68, "PBEsol": -0.61}, "η_in_HSE06": 0.73}, {"nucleus": "⁹¹Zr", "count": 1, "place_Å": "-1.82 -2.45 -3.13", "from_the_nearest_atom_with_the_most_spin_Å": 3.13, "neighbours": "7 O at 2.06 to 2.30 Å", "spin_on_each_atom": {"HSE06": -0.009, "DD-PBE0": -0.008, "r²SCAN": -0.008, "PBEsol": -0.005}, "spin_in_its_sphere_in_HSE06": {"s": -0.002, "d": -0.006}, "isotropic_a_MHz": {"HSE06": 6.3, "DD-PBE0": 5.98, "r²SCAN": 6.09, "PBEsol": 5.54}, "axial_b_MHz": {"HSE06": 0.23, "DD-PBE0": 0.22, "r²SCAN": 0.23, "PBEsol": 0.2}, "principal_values_in_HSE06_MHz": [6.76, 6.2, 5.94], "axis_of_b_in_HSE06": "0.70 0.68 -0.23", "quadrupole_coupling_eQVzz/h_MHz": {"HSE06": 22.1, "DD-PBE0": 22.1, "r²SCAN": 21.8, "PBEsol": 21.4}, "η_in_HSE06": 0.92}], "agreement_between_methods": {"about": "Each is against HSE06. The overlap is 1 − Σ|s − s′|/Σ(|s| + |s′|) over all atoms, and is 1 where their spins are the same. The counts and the mean are over the shells above that have a principal value of 5 MHz or more in HSE06, and the mean is of the changes' sizes, in the principal value whose axis lies nearest to that of HSE06's largest. DD-PBE0 has nearly HSE06's share of exact exchange in this host, so their agreement is little test.", "DD-PBE0": {"overlap_of_the_atoms'_spins": 0.99, "shells_with_the_same_sign_of_a": "7 of 7", "same_strongest_shell": true, "mean_change_in_the_largest_principal_value_percent": 5}, "r²SCAN": {"overlap_of_the_atoms'_spins": 0.98, "shells_with_the_same_sign_of_a": "7 of 7", "same_strongest_shell": true, "mean_change_in_the_largest_principal_value_percent": 13}, "PBEsol": {"overlap_of_the_atoms'_spins": 0.93, "shells_with_the_same_sign_of_a": "7 of 7", "same_strongest_shell": true, "mean_change_in_the_largest_principal_value_percent": 17}}, "host_crystal": {"space_group": "P2_1/c", "primitive_cell_Å": ["5.1534 0.0000 -0.0098", "0.0000 5.2249 0.0000", "-0.8617 0.0000 5.2606"], "supercell_matrix": [[-1, -2, -1], [1, -2, 1], [-2, 1, 1]], "nearest_image_Å": 12.5}, "run_times": ["a rough start in PBEsol or PBEsol+U, an HSE06 relaxation, and the couplings in HSE06 and then in the three other methods, in VASP (145 atoms): 8,404 s on 16 vCPUs (Intel Xeon)."]}